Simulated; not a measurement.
{"formula": "CaYAg4", "space_group": "Cmmm", "property": "orbital make-up of the electronic states", "method": {"name": "r²SCAN, with Löwdin's projections of the states", "program": "our DFT code", "known_error": "In our tests on 61 crystals, our DFT code and VASP agreed within 0.05 eV on a centre and 1 point on a share nine times in ten, but another choice of orbitals often changes a share by 10 to 60% of itself, and typically moves a centre by 0.1 eV, or by 0.3 for an early metal's d and 0.7 for a metal's p."}, "notes": ["Our DFT code projects the states on free atoms' orbitals, made orthogonal by Löwdin's method, and our own script averages over energy, so counts and shares are approximate.", "A shell's centre is the mean energy of the middle 80% of its filled states, over all its element's atoms, and its marks are the means around their 10% and 90% points. Its count includes its share of the bonds, so a formally empty shell has one too.", "Energies are from the Fermi level, and states are counted down to −12 eV, or −17 for Y 4d. A shell may have gaps between its marks, so its centre is a mean and needn't be a level. Weight in a distant band can pull a mark far out, and the centre too.", "Densities of states are of both spins, and are converged to about 5%, except beside narrow peaks and in dips. Those at the Fermi level are averaged over about 0.1 eV, so beside a steep edge they take in its tail.", "The empty d shell of Ca is projected on for the shares, and not for the counts.", "The d shells of Ca and Y are wide enough to take in part of the neighbours' states, so their weight in the filled states and at the Fermi level can be too high."], "caution": "Some of these results are doubtful; see the notes after them.", "values": {"filled_shells": {"Y 4d": {"electrons_per_atom": 2.4, "centre_eV": -1.9, "lower_mark_eV": -5.4, "upper_mark_eV": -0.2}, "Ag 4d": {"electrons_per_atom": 9.8, "centre_eV": -4.96, "lower_mark_eV": -5.7, "upper_mark_eV": -4.2}}, "states_at_the_fermi_level_per_eV_per_atom": 0.49, "mean_states_per_eV_per_atom_in_ranges_from_the_fermi_level": {"−1.5 to 0 eV": 0.38, "−0.3 to 0 eV": 0.54, "0 to 0.3 eV": 0.46, "0 to 1.5 eV": 0.31}, "shares_at_the_fermi_level_percent": {"Y 4d": 38, "Ca 3d": 16, "Ag 4d": 4, "the rest": 43}, "states_at_the_fermi_level_per_eV_per_atom_of_its_element": {"Ca 3d": 0.47, "Y 4d": 1.1, "Ag 4d": 0.027}}, "structure": {"cell": {"a": 5.247, "b": 9.339, "c": 5.249}, "sites": [["Ca", "2a", 0, 0, 0], ["Y", "2c", 0.5, 0, 0.5], ["Ag", "4i", 0, 0.327, 0], ["Ag", "4j", 0, 0.1737, 0.5]], "relaxed_in": "r²SCAN", "starting_structure": "a calculated one from the Alexandria database"}, "ground_state": {"method": "r²SCAN", "program": "our DFT code", "energy_above_hull_meV_per_atom": 41, "magnetic_order": "none"}, "notes_on_the_results": {"notes": ["Within 1.5 eV of the Fermi level the density of states, per eV and atom and averaged over about 0.1 eV, is highest (0.55) at −0.20 eV. It stays above half of that from −1.08 to +0.72 eV. Within 1.5 eV of the Fermi level it is lowest (0.18) at +0.95 eV.", "The rest of the states lies in shells that aren't named, such as most elements' outer s, or in no orbital, as between the atoms. At the Fermi level it is so large that the named shells are a poor description. Most metals' empty p shells aren't projected on, so their neighbours' counts and shares take in part of that weight."]}, "run_times": {"this_property": ["Our DFT code, r²SCAN single point with density of states, 2 runs (6 atoms, 448 k-points, 2,548-point k-mesh for the density of states): 19 to 20 s each on 16 vCPUs (AMD EPYC).", "Of these, the runs added for the analysis of the shells (methods run: r²SCAN) used 5.3 vCPU-minutes.", "Of these, the runs added for the analysis of the Fermi level (methods run: r²SCAN) used 5.1 vCPU-minutes.", "A calculation may also rest on runs that weren't added for it."]}}